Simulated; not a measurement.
{"material": "amorphous SiO₂/largely crystalline HfO₂ with an oxide layer of 75% V and 25% Sr", "family": "dipole layers between amorphous silica and largely crystalline hafnia", "design": {"dopant": "V", "codopant": "Sr", "share": 25}, "added_cations_1e14_per_cm2": {"Sr": 1.81, "V": 5.44}, "method": "Learned potentials made this structure. NEP89 quenched the two films, and PET-MAD relaxed them, and then, with every mass set to 25 u, melted the middle of the stack at 5000 K, held it at 3200 K for 4.5 ps, cooled it to 1400 K in 9 ps and then to 100 K, and relaxed it. r²SCAN at 500 eV (PAW, Γ point, dipole correction) then relaxed it for up to 12 steps, towards 0.12 eV/Å. Atoms tagged 0 stayed where the potentials put them, and those tagged 2 moved as one body. The undoped stacks' and crystalline oxides' values were calculated beforehand in the DFT code, with the same PAW files. A threshold shift is the vacuum step of a blank, which is the same stack with a layer of HfO₂, less this stack's.", "check_against_measurements": "This method missed its check: for six elements, differences between mean shifts were 0.32 V off, where 0.25 was allowed and predicting no change gives 0.44. That supports a large change's direction, and not its size. The other quantities are unchecked. Measured with Sr alone, in other stacks: the most negative of five caps of unknown dose (Kirsch et al., Applied Physics Letters, 2008), whose shifts were 0.25 to 0.6 V in size (Sivasubramani et al., VLSI Symposium 2007). No measured shift was compared for V.", "limits": "There is no silicon channel, gate metal or fixed charge, and the layer was put at the interface by hand. The potentials have no explicit long-range electrostatics. PET-MAD's energies favour large dipoles more than r²SCAN's do, so it probably exaggerates differences between layers. The slab's free faces can set its gap. The melt's height is fixed by an assumed volume for each oxide, which the added thickness mostly repeats.", "note": "This is one small glass. Its step scatters from glass to glass by 0.6 to 1.2 V, depending on the layer, so only the mean of many is a prediction. A state's shares are as the DFT code divides it among the atoms, and another division would give other shares.", "zero_of_the_shifts": "The blank only adds HfO₂ to HfO₂, which should shift nothing, yet its vacuum step lies 0.26 ± 0.05 V from that of the stack with no layer, for an unknown cause. So the zero of these shifts is unsure by about that much, and those from the blank were mostly more negative than the measured ones.", "threshold_shift_of_all_cells_V": {"mean": -0.378, "standard_error": 0.071, "cells": 126, "mean_from_the_stack_with_no_layer": -0.111}, "r2SCAN": {"vacuum_step_hafnia_less_silica_eV": -1.192, "slab_gap_eV": 1.698, "highest_filled_state_shares": {"O": 0.94, "Si": 0.04, "Hf": 0.0, "V": 0.0, "Sr": 0.01}, "lowest_empty_state_shares": {"O": 0.28, "Si": 0.02, "Hf": 0.01, "V": 0.7, "Sr": 0.0}, "threshold_shift_V": 0.396, "largest_force_left_eV_per_angstrom": 0.093, "dopants": {"Sr": {"effective_coordination_number": 5.06, "oxygen_bond_angstrom": 2.46, "share_of_its_oxygens_on_Si": 0.27, "share_of_its_oxygens_on_Hf": 0.64}, "V": {"effective_coordination_number": 3.82, "oxygen_bond_angstrom": 1.702, "share_of_its_oxygens_on_Si": 0.24, "share_of_its_oxygens_on_Hf": 0.52}}, "Si_O_Si_bridges": 44, "oxygens_on_one_Si": 8, "O_O_bonds": 0}, "structure_from_the_learned_potentials": {"cell_angstrom": [10.5, 10.5, 30.0], "elements": "O Si O O Si O O O Si O O O Si Si O O Si O O Si Si Si O O O O O O O Si Si O O Si O Si Si O Si O O O O O O O Si O O Si O Si O Si O Si O O O Si O O O Si O O Si Si O O O O O O Hf O O Hf O Hf O Hf O O Hf O O O O O O Hf O O Hf Hf O O Hf O Hf O O O O O O Hf Hf Hf O Hf O Hf Hf O Hf O O O O Hf O O O Hf Hf O O Hf O O O Hf O O Hf O O O Hf O O O V Sr O O O O O V O V O Sr O O V O O O V V O O O O O", "tags": "1110100111100111100000000110110111001101000010001111101001101001000010112221222212112121221121211111221121111122211211221122122112221211122212211111111111111111111111111", "positions_angstrom": [[0.092, 8.18, 12.404], [9.492, 9.452, 12.369], [5.944, 6.13, 9.303], [5.727, 4.44, 7.503], [8.103, 9.723, 15.083], [9.86, 3.636, 6.103], [4.069, 10.345, 7.842], [7.331, 7.799, 10.541], [0.988, 0.803, 11.745], [6.849, 3.8, 9.823], [5.541, 7.683, 12.596], [3.89, 1.062, 5.499], [5.192, 7.603, 6.287], [6.042, 1.001, 11.046], [1.284, 5.301, 10.803], [3.237, 5.798, 9.307], [1.686, 6.219, 9.5], [2.062, 2.992, 5.852], [9.553, 6.292, 6.261], [6.739, 4.906, 8.66], [4.602, 10.347, 6.296], [10.162, 10.208, 6.729], [0.714, 2.523, 8.039], [4.682, 3.587, 5.415], [3.867, 2.398, 7.758], [8.344, 9.259, 13.499], [2.226, 1.507, 12.488], [0.279, 1.008, 5.932], [8.885, 2.27, 9.232], [8.401, 8.604, 9.586], [3.622, 2.554, 6.138], [1.594, 7.682, 10.185], [4.889, 1.666, 11.988], [5.907, 8.346, 11.138], [6.201, 0.14, 6.464], [4.479, 6.776, 9.131], [1.516, 8.463, 11.583], [0.49, 1.678, 10.511], [4.22, 1.172, 8.784], [3.207, 1.402, 10.034], [7.399, 4.626, 5.527], [4.439, 8.884, 5.589], [8.222, 4.952, 7.974], [5.248, 6.187, 5.492], [5.679, 1.17, 9.463], [1.017, 6.368, 7.968], [5.783, 4.693, 5.91], [9.318, 7.638, 8.597], [8.269, 3.814, 15.75], [2.217, 4.784, 12.141], [6.693, 9.286, 15.745], [3.406, 2.081, 11.516], [1.558, 9.958, 11.07], [8.778, 4.847, 6.427], [6.062, 9.92, 11.386], [7.301, 9.563, 6.966], [8.658, 9.953, 6.188], [10.275, 0.335, 12.72], [4.256, 7.741, 14.988], [10.303, 7.266, 7.352], [7.442, 1.706, 11.329], [10.142, 0.188, 8.283], [4.367, 7.405, 7.657], [8.104, 2.977, 10.497], [7.586, 9.566, 8.569], [0.325, 8.695, 6.698], [10.347, 1.604, 9.05], [0.586, 2.57, 6.424], [8.942, 3.898, 11.438], [6.732, 8.081, 6.564], [9.129, 9.479, 10.768], [4.606, 7.997, 10.214], [8.746, 9.378, 22.571], [5.247, 6.655, 22.77], [1.748, 8.129, 24.156], [10.346, 8.132, 20.706], [3.489, 1.733, 24.58], [10.494, 0.293, 23.05], [5.24, 4.126, 22.573], [10.494, 5.542, 23.056], [8.139, 0.884, 15.108], [5.249, 8.128, 24.16], [3.678, 5.087, 20.916], [2.158, 4.843, 18.727], [6.995, 0.291, 23.057], [8.703, 7.788, 18.837], [6.993, 1.731, 24.585], [7.286, 2.882, 20.228], [10.497, 9.424, 24.523], [1.745, 6.654, 22.768], [0.216, 5.922, 17.228], [8.915, 4.047, 20.502], [1.743, 1.405, 22.764], [7.007, 6.276, 16.94], [8.741, 2.878, 24.161], [1.668, 9.068, 20.446], [6.766, 8.025, 20.374], [5.328, 5.302, 18.947], [7.057, 6.469, 19.017], [1.521, 8.282, 16.172], [1.741, 2.877, 24.157], [7.0, 9.424, 24.533], [1.832, 1.491, 18.479], [1.056, 0.414, 15.951], [3.496, 6.985, 24.58], [6.866, 1.97, 17.33], [10.31, 2.751, 20.045], [5.482, 4.036, 20.497], [6.525, 1.262, 19.266], [3.501, 6.392, 19.352], [10.493, 1.73, 24.581], [3.495, 5.542, 23.055], [8.746, 6.655, 22.769], [2.562, 1.57, 16.638], [10.405, 1.062, 19.005], [8.744, 1.408, 22.767], [5.008, 9.074, 16.79], [3.535, 7.866, 20.758], [3.499, 9.427, 24.531], [10.498, 6.982, 24.584], [10.392, 5.452, 20.889], [8.539, 9.157, 20.391], [5.252, 9.376, 22.575], [5.245, 1.404, 22.771], [7.072, 5.374, 20.92], [8.748, 8.129, 24.157], [6.994, 5.54, 23.058], [8.685, 5.23, 18.907], [4.74, 7.761, 18.361], [3.494, 0.291, 23.054], [6.984, 4.173, 24.534], [1.751, 9.376, 22.57], [3.372, 10.418, 20.848], [5.241, 2.879, 24.159], [6.754, 0.044, 20.943], [0.21, 0.139, 20.842], [5.034, 9.198, 20.4], [8.735, 4.128, 22.576], [6.998, 6.981, 24.585], [1.741, 4.126, 22.574], [10.338, 6.629, 19.233], [10.486, 4.173, 24.53], [3.49, 4.176, 24.531], [5.514, 10.126, 18.579], [8.196, 2.15, 16.322], [9.629, 5.511, 12.799], [9.35, 9.158, 15.955], [2.726, 8.342, 12.681], [0.606, 9.63, 18.395], [3.808, 0.031, 16.468], [4.84, 2.302, 19.828], [7.166, 5.231, 15.615], [3.219, 3.675, 11.515], [4.031, 3.953, 15.814], [3.393, 5.849, 12.81], [2.3, 2.886, 20.435], [3.273, 2.794, 14.91], [4.048, 3.098, 17.241], [0.509, 9.423, 16.604], [2.954, 5.345, 16.118], [1.175, 3.34, 16.62], [5.6, 4.512, 15.206], [4.0, 7.376, 13.38], [1.532, 4.876, 17.109], [9.506, 1.897, 17.289], [8.492, 0.237, 19.138], [1.19, 4.569, 13.292], [1.737, 7.412, 19.131], [7.716, 6.073, 14.353]]}, "structure_after_r2SCAN": {"cell_angstrom": [10.5, 10.5, 30.0], "elements": "O Si O O Si O O O Si O O O Si Si O O Si O O Si Si Si O O O O O O O Si Si O O Si O Si Si O Si O O O O O O O Si O O Si O Si O Si O Si O O O Si O O O Si O O Si Si O O O O O O Hf O O Hf O Hf O Hf O O Hf O O O O O O Hf O O Hf Hf O O Hf O Hf O O O O O O Hf Hf Hf O Hf O Hf Hf O Hf O O O O Hf O O O Hf Hf O O Hf O O O Hf O O Hf O O O Hf O O O V Sr O O O O O V O V O Sr O O V O O O V V O O O O O", "tags": "1110100111100111100000000110110111001101000010001111101001101001000010112221222212112121221121211111221121111122211211221122122112221211122212211111111111111111111111111", "positions_angstrom": [[0.199, 8.055, 12.288], [9.562, 9.28, 12.241], [5.952, 6.139, 9.293], [5.727, 4.44, 7.503], [8.095, 9.24, 14.806], [9.86, 3.636, 6.103], [4.069, 10.345, 7.842], [7.355, 7.779, 10.506], [0.959, 0.703, 11.701], [6.85, 3.802, 9.823], [5.594, 7.607, 12.536], [3.89, 1.062, 5.499], [5.192, 7.603, 6.287], [6.059, 0.984, 11.031], [1.251, 5.179, 10.661], [3.281, 5.732, 9.257], [1.729, 6.148, 9.438], [2.062, 2.992, 5.852], [9.553, 6.292, 6.261], [6.739, 4.906, 8.66], [4.602, 10.347, 6.296], [10.162, 10.208, 6.729], [0.714, 2.523, 8.039], [4.682, 3.587, 5.415], [3.867, 2.398, 7.758], [8.356, 8.864, 13.22], [2.205, 1.369, 12.45], [0.279, 1.008, 5.932], [8.874, 2.25, 9.204], [8.402, 8.588, 9.548], [3.622, 2.554, 6.138], [1.749, 7.592, 10.155], [4.879, 1.585, 11.981], [5.944, 8.329, 11.104], [6.201, 0.14, 6.464], [4.479, 6.776, 9.131], [1.621, 8.411, 11.512], [0.465, 1.645, 10.52], [4.22, 1.172, 8.784], [3.192, 1.285, 10.018], [7.399, 4.626, 5.527], [4.439, 8.884, 5.589], [8.222, 4.952, 7.974], [5.248, 6.187, 5.492], [5.681, 1.186, 9.457], [1.017, 6.368, 7.968], [5.783, 4.693, 5.91], [9.318, 7.638, 8.597], [8.298, 3.345, 15.332], [2.196, 4.658, 11.966], [6.691, 8.761, 15.402], [3.389, 1.951, 11.498], [1.546, 9.893, 10.971], [8.778, 4.847, 6.427], [6.106, 9.898, 11.357], [7.301, 9.563, 6.966], [8.658, 9.953, 6.188], [10.273, 0.173, 12.679], [4.226, 7.219, 14.809], [10.303, 7.266, 7.352], [7.445, 1.71, 11.323], [10.142, 0.188, 8.283], [4.367, 7.405, 7.657], [8.11, 2.97, 10.472], [7.586, 9.566, 8.569], [0.325, 8.695, 6.698], [10.347, 1.604, 9.05], [0.586, 2.57, 6.424], [8.994, 3.879, 11.376], [6.732, 8.081, 6.564], [9.213, 9.427, 10.668], [4.616, 8.0, 10.206], [8.775, 8.591, 22.05], [5.275, 5.868, 22.249], [1.776, 7.342, 23.635], [10.399, 7.358, 20.186], [3.517, 0.946, 24.059], [10.522, -0.494, 22.529], [5.268, 3.339, 22.053], [10.522, 4.755, 22.536], [8.156, 0.389, 14.816], [5.278, 7.341, 23.64], [3.684, 4.319, 20.376], [2.042, 4.148, 18.213], [7.023, -0.496, 22.536], [8.766, 7.049, 18.343], [7.021, 0.944, 24.064], [7.311, 2.147, 19.804], [10.525, 8.637, 24.002], [1.773, 5.868, 22.247], [0.193, 5.283, 16.653], [8.955, 3.298, 19.992], [1.772, 0.618, 22.243], [6.964, 5.733, 16.49], [8.769, 2.091, 23.64], [1.709, 8.304, 19.935], [6.819, 7.294, 19.871], [5.358, 4.613, 18.436], [7.122, 5.745, 18.554], [1.461, 7.592, 15.543], [1.77, 2.09, 23.636], [7.028, 8.638, 24.012], [1.82, 0.875, 17.944], [1.09, -0.234, 15.431], [3.525, 6.198, 24.059], [6.898, 1.484, 16.962], [10.338, 1.965, 19.639], [5.508, 3.316, 19.978], [6.578, 0.557, 18.823], [3.507, 5.654, 18.834], [10.522, 0.943, 24.06], [3.523, 4.755, 22.534], [8.774, 5.868, 22.248], [2.562, 0.968, 16.125], [10.43, 0.35, 18.516], [8.772, 0.621, 22.247], [5.012, 8.492, 16.42], [3.546, 7.072, 20.282], [3.527, 8.64, 24.011], [10.526, 6.195, 24.063], [10.432, 4.684, 20.373], [8.606, 8.429, 19.87], [5.28, 8.588, 22.054], [5.273, 0.617, 22.25], [7.112, 4.63, 20.404], [8.776, 7.342, 23.637], [7.022, 4.753, 22.537], [8.724, 4.476, 18.383], [4.704, 7.132, 17.955], [3.522, -0.496, 22.533], [7.013, 3.386, 24.014], [1.779, 8.589, 22.05], [3.394, 9.641, 20.314], [5.269, 2.092, 23.639], [6.824, -0.715, 20.435], [0.197, -0.651, 20.318], [5.053, 8.413, 19.894], [8.764, 3.34, 22.056], [7.027, 6.194, 24.065], [1.77, 3.339, 22.053], [10.392, 5.869, 18.722], [10.515, 3.386, 24.01], [3.518, 3.389, 24.011], [5.524, 9.469, 18.148], [8.231, 1.695, 15.969], [9.726, 5.515, 12.696], [9.338, 8.603, 15.624], [2.818, 8.344, 12.629], [0.735, 8.954, 17.875], [3.816, -0.559, 16.03], [4.877, 1.574, 19.345], [7.161, 4.715, 15.156], [3.185, 3.531, 11.39], [4.098, 3.372, 15.456], [3.387, 5.791, 12.423], [2.337, 2.168, 19.92], [3.378, 2.246, 14.493], [4.057, 2.47, 16.852], [0.559, 8.775, 16.101], [3.037, 4.776, 15.748], [1.186, 2.728, 15.996], [5.635, 3.93, 14.779], [4.016, 7.195, 13.169], [1.515, 4.247, 16.558], [9.539, 1.422, 16.932], [8.532, -0.497, 18.584], [1.253, 4.47, 13.188], [1.77, 6.702, 18.582], [7.617, 5.641, 13.918]]}, "run_times": ["melt and quench of 2 cells with the learned potential PET-MAD, 64 runs (169 atoms): 2,301 to 7,429 s each on 4 vCPUs (AMD EPYC, Intel Xeon).", "r²SCAN relaxation, 128 runs (169 atoms): 111 to 795 s each on 16 vCPUs (AMD EPYC, Intel Xeon).", "HSE06 single point, 4 runs (169 atoms): 723 to 1,147 s each on 16 vCPUs (AMD EPYC, Intel Xeon)."]}